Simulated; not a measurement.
{"formula": "CsTiSnBr6", "space_group": "C2", "property": "orbital make-up of the electronic states", "method": {"name": "r²SCAN+U+rVV10 (U = 1.4 eV on Ti), with Löwdin's projections of the states", "program": "our DFT code", "known_error": "In our tests on eleven compounds of Cr to Ni, VASP's U, which acts on other orbitals than our DFT code's, gave the d states 1 to 9 points more of the valence edge, in one made the lowest empty state another band's, and moved the d states' centre up by up to 0.4 eV and the anion's p down by up to 0.6 in the five where those were compared, while another choice of orbitals often changes a share by 10 to 60% of itself."}, "notes": ["Our DFT code projects the states on free atoms' orbitals, made orthogonal by Löwdin's method, and our own script averages over energy, so counts and shares are approximate.", "A shell's centre is the mean energy of the middle 80% of its filled states, over all its element's atoms, and its marks are the means around their 10% and 90% points. Its count includes its share of the bonds, so a formally empty shell has one too.", "Energies are from the valence-band top, and states are counted down to −17 eV. A shell may have gaps between its marks, so its centre is a mean and needn't be a level. Weight in a distant band can pull a mark far out, and the centre too.", "The U lowers the filled states of the shell that it acts on and raises the empty ones, so these figures depend on its size.", "The shares of the highest filled and the lowest empty state are means over any states that are degenerate with them. Those within 0.3 eV can differ, since a flatter band nearby can outweigh that state.", "The rest of the states lies in shells that aren't named, such as most elements' outer s, or in no orbital, as between the atoms. Most metals' empty p shells aren't projected on, so their neighbours' counts and shares take in part of that weight.", "The empty d shell of Cs isn't projected on, so the other atoms' shares take in part of that weight.", "These states are calculated without spin–orbit coupling, which would split Br 4p, Cs 5p and Sn 5p.", "The remaining notes are on the crystal's structure and ground state.", "In our tests on five chlorides and bromides, the gap in r²SCAN with a U was up to 1.5 eV too narrow.", "r²SCAN+U+rVV10 can choose the wrong magnetic order, or give one to a crystal that really has none.", "A U can give moments to a compound with one d electron that really has none, as it does the metal SrVO₃, and VO₂, whose ions really pair.", "With a U, an order of the d orbitals can distort a crystal far more than it really does."], "caution": "The crystal's structure or ground state is in some doubt; see the notes after the results.", "values": {"filled_shells": {"Cs 5p": {"electrons_per_atom": 6.0, "centre_eV": -7.69, "lower_mark_eV": -7.7, "upper_mark_eV": -7.5}, "Ti 3d": {"electrons_per_atom": 2.4, "centre_eV": -2.08, "lower_mark_eV": null, "upper_mark_eV": -0.1}, "Sn 5s": {"electrons_per_atom": 1.9, "centre_eV": -5.05, "lower_mark_eV": -7.3, "upper_mark_eV": -0.4}, "Sn 5p": {"electrons_per_atom": 1.5, "centre_eV": null, "lower_mark_eV": null, "upper_mark_eV": -1.7}, "Br 4p": {"electrons_per_atom": 5.5, "centre_eV": -2.44, "lower_mark_eV": -3.9, "upper_mark_eV": -1.3}}, "shares_within_0.3_eV_of_the_valence_band_top_percent": {"Ti 3d": 51, "Br 4p": 37, "Sn 5s": 8, "Sn 5p": 2, "the rest": 2}, "shares_within_0.3_eV_of_the_conduction_band_bottom_percent": {"Ti 3d": 86, "Br 4p": 10, "Sn 5p": 1, "the rest": 2}, "shares_of_the_highest_filled_state_percent": {"Ti 3d": 44, "Br 4p": 42, "Sn 5s": 10, "Sn 5p": 2, "the rest": 1}, "shares_of_the_lowest_empty_state_percent": {"Ti 3d": 88, "Br 4p": 8, "Sn 5p": 2, "the rest": 2}, "other_spins_edge_below_the_valence_band_top_eV": 0.24, "other_spins_edge_above_the_conduction_band_bottom_eV": 0.68, "top_and_bottom_have_opposite_spins": false}, "structure": {"cell": {"a": 7.874, "b": 11.616, "c": 7.438, "beta": 93.09}, "sites": [["Cs", "2a", 0, 0, 0], ["Ti", "2b", 0, 0.3382, 0.5], ["Sn", "2b", 0, 0.6926, 0.5], ["Br", "4c", 0.1456, 0.5048, 0.6923], ["Br", "4c", 0.1854, 0.1917, 0.6979], ["Br", "4c", 0.2246, 0.3291, 0.265]], "relaxed_in": "r²SCAN+U+rVV10 (U = 1.4 eV on Ti)", "starting_structure": "a calculated one from the Alexandria database"}, "ground_state": {"method": "r²SCAN+U+rVV10", "program": "our DFT code", "energy_above_hull_meV_per_atom": 66, "magnetic_order": "ferromagnetic", "kind_of_order_is_decided_in_this_method": false}, "notes_on_the_results": {"notes": ["Part of Sn 5p lies far down, among the s bands, which pull its lower mark down to −14.6 eV, and can pull its centre too, which comes out at −4.38 eV, so neither is given as a value.", "Part of Ti 3d lies far down, among the s bands, which pull its lower mark down to −5.5 eV, so that isn't given as a value.", "The highest energy at which Cs 5p holds most of the states is −7.64 eV, and the next band begins 0.95 eV above that.", "The remaining notes are on the crystal's structure and ground state.", "The crystal's relaxation moved far from the starting structure.", "The crystal's relaxation began in space group P312 with 9 atoms in the primitive cell, and didn't keep that symmetry.", "The magnetic order is undecided, since the lowest states are too close to rank with confidence. The spins lie 7.0 Å or more apart and hardly couple, so they would be paramagnetic at all but the lowest temperatures.", "The electrons with a U may settle in several states, and this is the lowest that a search found in this cell."]}, "run_times": {"this_property": ["Our DFT code, r²SCAN+U+rVV10 single point with density of states (9 atoms, 4×4×4 k-mesh, 648-point k-mesh for the density of states, spin-polarised): 2.4 min on 16 vCPUs (Intel Xeon)."]}}